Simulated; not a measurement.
{"formula": "AgZn3Ga", "space_group": "Cmcm", "property": "optical response and colour of a metal", "method": {"name": "r²SCAN", "program": "dft", "known_error": "In our tests on 21 metals, its reflectance near 633 nm missed the measured one by 4 percentage points in the median, but by 19 to 28 in copper, TiN and AuAl₂, and in an earlier test by 38 in VN."}, "notes": ["The spectrum is that of independent particles, without local fields or spin–orbit coupling. The free electrons' damping isn't calculated, but taken as 0.1 eV. The transitions between bands are smeared by 0.1 eV, and their lifetimes, which would smooth peaks and dips, are left out.", "A reflectance is a flat surface's at normal incidence, and the colour is that of its mirror reflection in daylight. They and ε are means over polarisations. The film is free-standing and has that mean ε, and the sunlight is AM1.5G. The sphere is far smaller than the wavelength, and a value for a range is a mean over photon energy. The dip is the lowest clear local minimum from 390 to 750 nm, and its place is only rough.", "r²SCAN puts the filled d bands of Ag too high, so any transitions from them begin too low, in a true metal by some tenths of an eV.", "The lowest plasmon is taken as the first energy at which ε₁ rises through zero with an ε₂ under 2, or under 5 if that zero is sharp. The strongest peak of energy loss can lie far higher. Over 8 eV ε₁ often grazes zero, so the plasmon can be many eV wide, and another zero could have counted. Its energy hasn't been tested against measurement."], "structure": {"cell": {"a": 4.363, "b": 12.018, "c": 5.974}, "sites": [["Ag", "4c", 0, 0.1218, 0.25], ["Zn", "4c", 0, 0.8792, 0.25], ["Zn", "8f", 0, 0.3125, 0.5011], ["Ga", "4c", 0, 0.4965, 0.25]], "relaxed_in": "r²SCAN", "starting_structure": "a calculated one from the Alexandria database"}, "values": {"unscreened_plasma_energy_of_free_electrons_eV": 7.14, "least_unscreened_plasma_energy_over_polarisations_eV": 6.39, "polarisation_of_plasmon_and_onset": "along c", "lowest_plasmon_eV": 11.87, "interband_onset_eV": null, "reflectance_percent": {"450 nm": 79, "550 nm": 76, "633 nm": 73, "650 nm": 73}, "permittivity_at_633_nm": {"ε1": -18, "ε2": 39}, "dip_in_reflectance": {"wavelength_nm": 720, "reflectance_percent": 72}, "interband_ε2": {"0.5 eV": 61, "0.75 eV": 53, "1 eV": 45, "1.25 eV": 46, "1.5 eV": 42, "2 eV": 37, "3 eV": 12, "5 eV": 2.4}, "plasmonic_quality_−ε1/ε2_at_633_nm": 0.45, "colour_CIELAB": {"L*": 90, "a*": -1, "b*": -3, "C*": 3}, "sunlight_absorbed_by_an_opaque_piece_percent": 24, "daylight_through_a_10_nm_film_percent": 10, "width_of_hyperbolic_range_eV": 0.0, "absorption_of_a_small_sphere_in_water_um2_per_um3": {"400 to 700 nm": 6.7, "700 to 1350 nm": 2.8}, "mean_interband_ε2_from_800_to_2500_nm": 48}, "ground_state": {"method": "r²SCAN", "program": "dft", "energy_above_hull_meV_per_atom": 54, "magnetic_order": "none"}, "notes_on_the_results": {"notes": ["The free electrons' plasma energy is 7.14 eV (7.5 along a, 6.4 along b and 7.5 along c). The plasmon is given for light polarised along c, where the crystal conducts best. With the transitions between bands, the lowest plasmon lies at 11.87 eV, where that polarisation's ε₁ rises through zero and ε₂, with the free electrons' part, is 0.94.", "For light polarised along c, the ε₂ of the transitions between bands is already over 1 at 0.3 eV, the lowest energy that is looked at, so no onset is given. A clear window, in which it stays under 1 just above the plasmon, is looked for only where the plasmon lies under 5 eV.", "At 633 nm, depending on the polarisation, it reflects 71% along a, 72% along b and 75% along c, a contrast of 4 points.", "The absorption of a small sphere of it in water has no strong, clear peak between 0.5 and 5 eV, but rises to 123 μm² per μm³ by 5 eV. The sphere's plasmon needs ε₁ near −3.5 and a small ε₂.", "The remaining notes are on the crystal's structure and ground state.", "The crystal's relaxation began in space group P2_1/m with 10 atoms in the primitive cell, and ended within 0.03 Å of the higher symmetry of space group Cmcm."]}, "run_times": {"this_property": ["r²SCAN single point with independent-particle optics (10 atoms, 400 k-points, 200-point k-mesh for the optics, 118 bands, k·p interpolation between the k-points): 42 s on 16 vCPUs (AMD EPYC)."]}}